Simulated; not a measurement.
{"series": "surface segregation, as the crystal changes (dopant: S; its sublattice: anion sites; face: (001)-2×2; cover: H)", "what_changes": "the crystal", "about": "These values are gathered from the members' own records, and the series may have further members that aren't given here. A pair of members is compared in the methods that have both. The methods disagree on it if two put it in opposite orders, each by more than any stated margin, and it's otherwise too close to tell if one is within that margin. Signs are counted likewise. A percentage is null where the mean size is within the margin. Agreement between methods doesn't show that they're right.", "quantities": [{"quantity": "the segregation energy from a deep layer to the lowest site in the outermost layer of the atoms that it replaces, with any cover left in place, in eV", "methods_and_checks": ["Plane-wave PAW DFT on slabs in the DFT code, with no zero-point terms. The structures were relaxed with r²SCAN+rVV10, and any other method is a single point on those. This sort of step missed our check against measurements. Against 6 measured segregation enthalpies on Si(001) and Ge(001), r²SCAN+rVV10 was off by 0.29 eV on average (53% of their mean size), and too low in 4. On the same structures the error was 0.30 eV (53%) in HSE06-D3(BJ), 0.26 eV (47%) in rev-vdW-DF2, 0.28 eV (51%) in RPBE. Of 9 differences over 0.3 eV between those cases, r²SCAN+rVV10 had the right sign in 8, and was off by 0.39 eV (72%) on average. The references are all one laboratory's, from growth that may not have reached equilibrium, and no compound was checked. RPBE has no dispersion term, so can put a state that dispersion binds, as it does a large adsorbed molecule, far too high. The methods' agreement is therefore also counted without it. "], "members": [{"member": "GaP", "note": "Its own record lists a doubt. On a finer k-mesh, r²SCAN+rVV10 gives -0.95 eV. The program warned of one of its states in HSE06-D3(BJ).", "r²SCAN+rVV10": -1.0, "HSE06-D3(BJ)": -1.03, "rev-vdW-DF2": -0.79, "RPBE": -0.88}, {"member": "InP", "note": "Its own record lists a doubt. On a finer k-mesh, r²SCAN+rVV10 gives -0.33 eV.", "r²SCAN+rVV10": -0.41, "HSE06-D3(BJ)": -0.54, "rev-vdW-DF2": -0.06, "RPBE": -0.08}], "agreement": {"margin": 0.03, "all methods but RPBE": {"on_each_member's_sign": {"agree": 2, "disagree": 0}, "on_each_pair's_order": {"agree": 1, "disagree": 0}}, "all methods": {"on_each_member's_sign": {"agree": 2, "disagree": 0}, "on_each_pair's_order": {"agree": 1, "disagree": 0}}, "HSE06-D3(BJ) against r²SCAN+rVV10": {"on_each_member's_sign": {"agree": 2, "disagree": 0}, "on_each_pair's_order": {"agree": 1, "disagree": 0}, "mean_difference": -0.08, "mean_absolute_difference_as_percent_of_the_mean_size": 11.3, "mean_absolute_difference_in_changes_between_members_as_percent_of_their_mean_size": 16.9}, "rev-vdW-DF2 against r²SCAN+rVV10": {"on_each_member's_sign": {"agree": 2, "disagree": 0}, "on_each_pair's_order": {"agree": 1, "disagree": 0}, "mean_difference": 0.28, "mean_absolute_difference_as_percent_of_the_mean_size": 39.7, "mean_absolute_difference_in_changes_between_members_as_percent_of_their_mean_size": 23.7}, "RPBE against r²SCAN+rVV10": {"on_each_member's_sign": {"agree": 2, "disagree": 0}, "on_each_pair's_order": {"agree": 1, "disagree": 0}, "mean_difference": 0.225, "mean_absolute_difference_as_percent_of_the_mean_size": 31.9, "mean_absolute_difference_in_changes_between_members_as_percent_of_their_mean_size": 35.6}}}, {"quantity": "the segregation energy from a deep layer to the lowest site in the second outermost layer of the atoms that it replaces, with any cover left in place, in eV", "methods_and_checks": ["Plane-wave PAW DFT on slabs in the DFT code, with no zero-point terms. The structures were relaxed with r²SCAN+rVV10, and any other method is a single point on those. This sort of step missed our check against measurements. Against 6 measured segregation enthalpies on Si(001) and Ge(001), r²SCAN+rVV10 was off by 0.29 eV on average (53% of their mean size), and too low in 4. On the same structures the error was 0.30 eV (53%) in HSE06-D3(BJ), 0.26 eV (47%) in rev-vdW-DF2, 0.28 eV (51%) in RPBE. Of 9 differences over 0.3 eV between those cases, r²SCAN+rVV10 had the right sign in 8, and was off by 0.39 eV (72%) on average. The references are all one laboratory's, from growth that may not have reached equilibrium, and no compound was checked. RPBE has no dispersion term, so can put a state that dispersion binds, as it does a large adsorbed molecule, far too high. The methods' agreement is therefore also counted without it. "], "members": [{"member": "GaP", "note": "Its own record lists a doubt. On a finer k-mesh, r²SCAN+rVV10 gives -0.26 eV. The program warned of one of its states in HSE06-D3(BJ).", "r²SCAN+rVV10": -0.3, "HSE06-D3(BJ)": -0.3, "rev-vdW-DF2": -0.26, "RPBE": -0.36}, {"member": "InP", "note": "Its own record lists a doubt. On a finer k-mesh, r²SCAN+rVV10 gives -0.32 eV.", "r²SCAN+rVV10": -0.36, "HSE06-D3(BJ)": -0.39, "rev-vdW-DF2": -0.33, "RPBE": -0.3}], "agreement": {"margin": 0.03, "all methods but RPBE": {"on_each_member's_sign": {"agree": 2, "disagree": 0}, "on_each_pair's_order": {"agree": 1, "disagree": 0}}, "all methods": {"on_each_member's_sign": {"agree": 2, "disagree": 0}, "on_each_pair's_order": {"agree": 0, "disagree": 1}}, "HSE06-D3(BJ) against r²SCAN+rVV10": {"on_each_member's_sign": {"agree": 2, "disagree": 0}, "on_each_pair's_order": {"agree": 1, "disagree": 0}, "mean_difference": -0.015, "mean_absolute_difference_as_percent_of_the_mean_size": 4.5, "mean_absolute_difference_in_changes_between_members_as_percent_of_their_mean_size": 50.0}, "rev-vdW-DF2 against r²SCAN+rVV10": {"on_each_member's_sign": {"agree": 2, "disagree": 0}, "on_each_pair's_order": {"agree": 1, "disagree": 0}, "mean_difference": 0.035, "mean_absolute_difference_as_percent_of_the_mean_size": 10.6, "mean_absolute_difference_in_changes_between_members_as_percent_of_their_mean_size": 16.7}, "RPBE against r²SCAN+rVV10": {"on_each_member's_sign": {"agree": 2, "disagree": 0}, "on_each_pair's_order": {"agree": 0, "disagree": 1}, "mean_difference": 0.0, "mean_absolute_difference_as_percent_of_the_mean_size": 18.2, "mean_absolute_difference_in_changes_between_members_as_percent_of_their_mean_size": 200.0}}}]}